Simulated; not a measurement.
{"formula": "YZr2Co3", "space_group": "P4/mmm", "property": "electric field gradients and quadrupole couplings", "method": {"name": "r²SCAN", "program": "dft", "known_error": "In our tests on 74 crystals, none a known magnet or with a U, 83 quadrupole couplings lay typically 10% from the measured ones, but small ones can be far off, and in four salts with nearly degenerate d orbitals Fe's Mössbauer splittings were mostly 1.6 to 3 times too large."}, "notes": ["The gradients are for atoms at rest. Vzz is the tensor's principal value of largest size. A coupling is the size of eQVzz/h, for the isotope's tabulated quadrupole moment Q (Stone, IAEA, INDC(NDS)-0833, 2021). A site's number counts its element's sites in the structure's order.", "The gradients are those of the magnetic state, whose order, uneven filling of the orbitals or slight distortion can give a site a gradient or an asymmetry that the structure's symmetry forbids. Where it makes a site's atoms differ, the largest is given. An NQR line leaves out the hyperfine field of that order, which would split it.", "The remaining notes are on the crystal's structure and ground state.", "r²SCAN can give a metal moments that are too large, or that the real one lacks, and can choose the wrong order."], "caution": "Some of these results are doubtful; see the notes after them.", "values": {"sites": {"Y": {"Vzz_1e21_V_per_m2": -5.57, "asymmetry": 0.0}, "Zr": {"Vzz_1e21_V_per_m2": 2.14, "asymmetry": 0.0, "isotope": "91Zr", "quadrupole_coupling_size_MHz": 9.12, "highest_NQR_line_MHz": 2.74}, "Co1": {"Vzz_1e21_V_per_m2": -2.0, "asymmetry": 0.0, "Vzz_axis": "along c (towards a neighbouring Co)", "isotope": "59Co", "quadrupole_coupling_size_MHz": 20.3, "highest_NQR_line_MHz": 4.34}, "Co2": {"Vzz_1e21_V_per_m2": 0.28, "asymmetry": 0.0, "Vzz_axis": "along c", "isotope": "59Co", "quadrupole_coupling_size_MHz": 2.84, "highest_NQR_line_MHz": 0.608}}}, "structure": {"cell": {"a": 3.254, "c": 9.873}, "sites": [["Y", "1a", 0, 0, 0], ["Zr", "2g", 0, 0, 0.3372], ["Co", "1d", 0.5, 0.5, 0.5], ["Co", "2h", 0.5, 0.5, 0.192]], "relaxed_in": "r²SCAN", "starting_structure": "a calculated one from the Alexandria database"}, "ground_state": {"method": "r²SCAN", "program": "dft", "energy_above_hull_meV_per_atom": 0, "magnetic_order": "ferromagnetic"}, "notes_on_the_results": {"notes": ["At Co2, a coarser mesh of k-points changes the gradient by 5%.", "By Löwdin's projections, Co1's d orbitals hold 7.78 electrons, and dxy + dx²−y² − (dxz + dyz)/2 − dz² is 0.00, with z along the axis of Vzz; Co2's d orbitals hold 7.81 electrons, and dxy + dx²−y² − (dxz + dyz)/2 − dz² is 0.00, with z along the axis of Vzz. These counts move charge from anions to cations, so they compare only between sites with like neighbours, and to about 0.03 electron. A positive imbalance makes Vzz more positive, but uneven p orbitals, which aren't counted, often outweigh it.", "At Y and Zr, a coarser mesh of k-points may change the gradient by up to a quarter, or by 0.04 × 10²¹ V/m² where it is small."]}, "run_times": {"this_property": ["r²SCAN single point with electric field gradients, 2 runs (6 atoms, spin-polarised): 25 s (1,800 k-points) and 49 s (3,888 k-points) on 16 vCPUs (AMD EPYC).", "r²SCAN single point (6 atoms, 968 k-points, spin-polarised): 53 s on 4 vCPUs (AMD EPYC).", "Together these used 23 vCPU-minutes."]}}